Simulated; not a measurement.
{"formula": "Ni2Al3", "space_group": "P-3m1", "property": "optical response and colour of a metal", "method": {"name": "r²SCAN", "program": "dft", "known_error": "In our tests on 21 metals, its reflectance near 633 nm missed the measured one by 4 percentage points in the median, but by 19 to 28 in copper, TiN and AuAl₂, and in an earlier test by 38 in VN."}, "notes": ["The spectrum is that of independent particles, without local fields or spin–orbit coupling. The free electrons' damping isn't calculated, but taken as 0.1 eV. The transitions between bands are smeared by 0.1 eV, and their lifetimes, which would smooth peaks and dips, are left out.", "A reflectance is a flat surface's at normal incidence, and the colour is that of its mirror reflection in daylight. They and ε are means over polarisations. The film is free-standing and has that mean ε, and the sunlight is AM1.5G. The sphere is far smaller than the wavelength, and a value for a range is a mean over photon energy. The dip is the lowest clear local minimum from 390 to 750 nm, and its place is only rough.", "The lowest plasmon is taken as the first energy at which ε₁ rises through zero with an ε₂ under 2, or under 5 if that zero is sharp. The strongest peak of energy loss can lie far higher. Over 8 eV ε₁ often grazes zero, so the plasmon can be many eV wide, and another zero could have counted. Its energy hasn't been tested against measurement."], "values": {"unscreened_plasma_energy_of_free_electrons_eV": 5.37, "least_unscreened_plasma_energy_over_polarisations_eV": 4.49, "polarisation_of_plasmon_and_onset": "across c", "lowest_plasmon_eV": 17.48, "interband_onset_eV": null, "reflectance_percent": {"450 nm": 38, "550 nm": 44, "633 nm": 46, "650 nm": 46}, "permittivity_at_633_nm": {"ε1": 2.5, "ε2": 14}, "dip_in_reflectance": {"wavelength_nm": 460, "reflectance_percent": 37}, "interband_ε2": {"0.5 eV": 23, "0.75 eV": 17, "1 eV": 9.4, "1.25 eV": 15, "1.5 eV": 15, "2 eV": 14, "3 eV": 12, "5 eV": 10}, "colour_CIELAB": {"L*": 72, "a*": 1, "b*": 6, "C*": 6}, "sunlight_absorbed_by_an_opaque_piece_percent": 47, "daylight_through_a_10_nm_film_percent": 33, "width_of_hyperbolic_range_eV": 0.0, "absorption_of_a_small_sphere_in_water_um2_per_um3": {"400 to 700 nm": 16, "700 to 1350 nm": 8.3}, "mean_interband_ε2_from_800_to_2500_nm": 16}, "structure": {"cell": {"a": 4.007, "c": 4.861}, "sites": [["Ni", "2d", "1/3", "2/3", 0.1463], ["Al", "1a", 0, 0, 0], ["Al", "2d", "1/3", "2/3", 0.6483]], "relaxed_in": "r²SCAN", "starting_structure": "a calculated one from the Materials Project"}, "ground_state": {"method": "r²SCAN", "program": "dft", "energy_above_hull_meV_per_atom": 0, "magnetic_order": "none"}, "notes_on_the_results": {"notes": ["The free electrons' plasma energy is 5.37 eV (5.8 across c and 4.5 along c). The plasmon is given for light polarised across c, where the crystal conducts best. That polarisation's ε₁ first rises through zero at 1.91 eV, but with an ε₂ of 12 that is too damped to count as a plasmon. The lowest zero that is sharp, or has little loss, is the plasmon at 17.48 eV.", "Up to 8 eV, the mean ε₂ of the transitions between bands has local peaks of 17 at 1.4 eV and 16 at 3.6 eV. For light polarised across c, the ε₂ of the transitions between bands is already over 1 at 0.3 eV, the lowest energy that is looked at, so no onset is given. A clear window, in which it stays under 1 just above the plasmon, is looked for only where the plasmon lies under 5 eV.", "At 633 nm, depending on the polarisation, it reflects 45% across c and 48% along c, a contrast of 3 points.", "The absorption of a small sphere of it in water has no strong, clear peak between 0.5 and 5 eV, but rises to 51 μm² per μm³ by 5 eV. The sphere's plasmon needs ε₁ near −3.5 and a small ε₂.", "From 1.04 eV to 1.90 eV, ε₁ is negative for one polarisation and positive for another, and that is the widest of several such stretches. But to count as hyperbolic it has to be larger in size than ε₂ in both, and no such range is 0.05 eV wide. Within that stretch it comes nearest at 1.18 eV, where ε is −6.3 + 16i across c and 5.7 + 14i along c."]}, "run_times": {"this_property": ["r²SCAN single point with independent-particle optics (5 atoms, 972 k-points, 32 empty bands): 4.2 min on 4 vCPUs (AMD EPYC)."]}}